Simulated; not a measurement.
{"formula": "Cu2MnSiTe4", "space_group": "I-42m", "property": "electronic permittivity and Born charges", "method": {"name": "HSE06 perturbation theory, with the ions held, on the structure from r²SCAN+rVV10, in its magnetic order and averaged over that order's domains", "program": "dft", "known_error": "In our tests of HSE06 on 15 magnetic insulators, beside four in which it gave no value or didn't finish, the electronic permittivity was typically 6% from the measured one, and no crystal's mean error was much over 10%, except in two compounds of Eu, whose values were 20 and 51% too high."}, "notes": ["The indices and the reflectance, at normal incidence, hold well below the gap and above the vibrations, and the polarisability is by Clausius and Mossotti's relation. A single permittivity is a mean over directions, and the single index and the reflectance follow from the mean electronic permittivity. The principal indices are listed lowest first, and the birefringence is their spread.", "Tensors have x along a and y in the plane of a and b, and a Born tensor is that of the atom at its site's listed position, with a row for each direction of the field.", "The structure's stability wasn't tested in HSE06.", "The values leave out spin–orbit coupling.", "The remaining notes are on the crystal's structure and ground state.", "Without a U, the gap in r²SCAN+rVV10 of a compound with moments on an open d shell can be several times too narrow.", "With spin–orbit coupling a gap in r²SCAN+rVV10 is usually too narrow, so it needn't be nearer the real one than the gap without.", "r²SCAN+rVV10 can choose the wrong magnetic order, or give one to a crystal that really has none."], "caution": "Some of these results are doubtful; see the notes after them.", "values": {"electronic_permittivity": 8.61, "refractive_index": 2.93, "principal_refractive_indices": [2.9, 2.9, 3.003], "birefringence": 0.104, "reflectance_below_the_gap": 0.242, "electronic_polarisability_Å3_per_formula_unit": 36.8, "electronic_permittivity_tensor": [[8.41, 0, 0], [0, 8.41, 0], [0, 0, 9.02]], "born_charges_e": [{"site": "Cu", "mean": 0.74, "tensor": [[0.75, -0.09, 0], [0.09, 0.75, 0], [0, 0, 0.7]]}, {"site": "Mn", "mean": 1.93, "tensor": [[2.18, 0, 0], [0, 2.18, 0], [0, 0, 1.42]]}, {"site": "Si", "mean": 2.21, "tensor": [[2.15, 0, 0], [0, 2.15, 0], [0, 0, 2.34]]}, {"site": "Te", "mean": -1.4, "tensor": [[-1.46, -0.51, -0.22], [-0.51, -1.46, -0.22], [0.01, 0.01, -1.29]]}]}, "structure": {"cell": {"a": 6.048, "c": 11.737}, "sites": [["Cu", "4d", 0, 0.5, 0.25], ["Mn", "2a", 0, 0, 0], ["Si", "2b", 0, 0, 0.5], ["Te", "8i", 0.2368, 0.2368, 0.3687]], "relaxed_in": "r²SCAN+rVV10", "starting_structure": "a calculated one from the Materials Project"}, "ground_state": {"method": "r²SCAN+rVV10", "program": "dft", "energy_above_hull_meV_per_atom": 23, "magnetic_order": "antiferromagnetic"}, "notes_on_the_results": {"notes": ["Those differ slightly, which adds to the error of any difference between the runs, and can by itself fail a check.", "The field's first k-mesh was too coarse, so HSE06's response is from a finer one.", "Where the gap without exact exchange is narrow or closed, as it is here, HSE06's electronic permittivity can be far off."]}, "run_times": {"this_property": ["HSE06 single point (16 atoms, 25 k-points, spin-polarised): 63 s on 16 vCPUs (AMD EPYC).", "HSE06 DFPT permittivity and Born charges with their ground state (16 atoms, 25 k-points, spin-polarised): 54 min on 32 vCPUs (AMD EPYC).", "PBEsol+U single point (16 atoms, 24 k-points, spin-polarised): 20 s on 4 vCPUs (AMD EPYC).", "PBEsol+U single point (16 atoms, 98 k-points, spin-polarised): 17 s on 16 vCPUs (AMD EPYC).", "PBEsol+U single point with band energies, 2 runs (16 atoms, 98 k-points, spin-polarised): 32 s (bands at 5 k-points) and 61 s (bands at 102 k-points) on 16 vCPUs.", "HSE06 DFPT permittivity and Born charges with their ground state (16 atoms, 81 k-points, further k-points of its own for the field's response, spin-polarised): 61 min on 32 vCPUs (Intel Xeon).", "Together these used 62 vCPU-hours."]}}